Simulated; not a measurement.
{"formula": "Sr2SnS3F2", "space_group": "Pnma", "property": "relaxed structure and ground state", "method": {"name": "PBE", "program": "VASP 6.6.1", "in_general": "The crystal is relaxed with density functional theory in VASP, a plane-wave PAW code, using PBE, a GGA functional, with spin. DFT starts from a learned potential's guess (PET-MAD or PET-OMat) where that lies near the starting structure, and from the starting structure too where the guess goes far. A few collinear magnetic orders are tried wherever a moment survives, and the relaxation keeps the starting symmetry unless such an order lowers it. All this is at 0 K, for perfectly ordered crystals, without zero-point energy, spin–orbit coupling, a Hubbard U or long-range dispersion forces. VASP gives the energies, forces and stresses, and our own optimiser moves the atoms and the cell, with the stress corrected for the finite cutoff."}, "values": {"volume_Å3_per_atom": 21.64, "density_g_per_cm3": 4.11, "formation_energy_eV_per_atom": -2.173, "band_gap_eV": 2.05, "least_direct_gap_eV": 2.05, "magnetic_order": "none"}, "structure": {"cell": {"a": 6.012, "b": 19.099, "c": 6.031}, "sites": [["Sr", "8d", 0.2469, 0.0735, -0.0024], ["Sn", "4c", 0.3426, 0.25, 0.5739], ["S", "4c", 0.2511, 0.25, -0.0236], ["S", "8d", 0.2566, 0.6329, -0.014], ["F", "8d", 0.001, 0.4998, 0.2524]], "relaxed_in": "PBE", "starting_structure": "a measured one from the Crystallography Open Database", "before_relaxation": {"space_group": "Pnma", "cell": {"a": 5.936, "b": 18.842, "c": 5.949}, "sites": [["Sr", "8d", 0.247, 0.0736, 0.002], ["Sn", "4c", 0.335, 0.25, 0.553], ["S", "4c", 0.245, 0.25, 0.001], ["S", "8d", 0.246, 0.6338, 0.006], ["F", "8d", 0.027, 0.503, 0.232]]}}, "measured": ["Measured at an unlisted temperature: a = 5.936 Å, b = 18.842 Å and c = 5.949 Å (Inorganic Chemistry 45, 917, 2006; COD 4343867). The relaxed volume is 4.1% larger. In the measured cell, the relaxed fractional coordinates put every atom within 0.21 Å of its measured place."], "notes_on_the_results": {"notes": ["Relaxed Sr₂SnS₃F₂: space group Pnma, 32 atoms in the primitive cell, 21.64 Å³ per atom, 4.11 g/cm³", "Neighbours: Sr has 4 F (2 at 2.54, 1 at 2.55 and 1 at 2.56 Å) and 5 S at 3.16 to 3.37 Å [1 more S at 3.94 Å]. Sn has 4 S (2 at 2.37, 1 at 2.47 and 1 at 2.49 Å) [SnS₄, with angles of 99, 103, 110 and 141°]. S1 has 2 Sn at 2.47 and 2.49 Å (96° apart) and 2 Sr at 3.37 Å. S2 has 1 Sn at 2.37 Å and 4 Sr at 3.16 to 3.29 Å. F has 4 Sr (2 at 2.54, 1 at 2.55 and 1 at 2.56 Å). The shortest Sn–Sn distance is 3.68 Å.", "DFT ends in this structure both from the starting structure and from a learned potential's guess.", "Formation energy: −2.173 eV per atom, from fcc Sr (space group Fm-3m), grey Sn (space group Fd-3m), orthorhombic S₈ (space group Fddd) and F₂ molecules.", "Magnetism: no moments survive from a start with parallel spins.", "Band gap (PBE): 2.05 eV, direct, at Γ."]}, "run_times": {"this_calculation": ["The learned potential PET-MAD, first guess at the structure, which DFT may not use (32 atoms): 13 s on 4 vCPUs (Intel Xeon).", "VASP, PBE single point, 3 runs (32 atoms): from 3.8 min to 5.3 min (both of those: 9 k-points, spin-polarised, light settings) on 32 vCPUs, summing to 14 min.", "The learned potential PET-OMat, finite-difference Hessian to precondition DFT's relaxation, 2 runs (32 atoms): 12 to 13 s each on 4 vCPUs (AMD EPYC).", "VASP, PBE relaxation, 2 runs (32 atoms, 9 k-points): 3.6 min (3 steps) and 12 min (8 steps) on 32 vCPUs (AMD EPYC).", "VASP, PBE single point with band energies (32 atoms, 16 k-points, bands at 52 k-points): 11 min on 32 vCPUs (AMD EPYC).", "Together these used 22 vCPU-hours."]}}